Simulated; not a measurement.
{"formula": "La4BiSe3", "space_group": "I4/mmm", "property": "Bader charges", "method": {"name": "r²SCAN+rVV10, with Bader's analysis of the density", "program": "our DFT code", "known_error": "In our tests on over 100 crystals, our DFT code's and VASP's mean charges of an element differed by 0.01 e in the median, and by about 0.3 e at most, in perchlorates, where our DFT code's match a calculation with all the electrons."}, "notes": ["A Bader charge is not an oxidation state: in a salt it's usually smaller, and in an alloy it also counts how the atoms share the space.", "Our own script averages the atoms' charges, and gives any maximum of the density on a bond between two like atoms of a non-metal or metalloid to those atoms.", "Electrons between the atoms, as in an electride, count as an atom's unless the density has a maximum there.", "The values leave out spin–orbit coupling."], "caution": "The crystal's structure or ground state is in some doubt; see the notes after the results.", "values": {"mean_charges_e": {"La": 1.55, "Bi": -1.67, "Se": -1.51}, "mean_basin_volumes_Å3": {"La": 24.1, "Bi": 42.6, "Se": 34.4}}, "structure": {"cell": {"a": 6.245, "c": 12.43}, "sites": [["La", "4c", 0, 0.5, 0], ["La", "4e", 0, 0, 0.2581], ["Bi", "2a", 0, 0, 0], ["Se", "2b", 0, 0, 0.5], ["Se", "4d", 0, 0.5, 0.25]], "relaxed_in": "r²SCAN+rVV10", "starting_structure": "a calculated one from the Alexandria database"}, "ground_state": {"method": "r²SCAN+rVV10", "program": "our DFT code", "energy_above_hull_meV_per_atom": 44, "magnetic_order": "none"}, "notes_on_the_results": {"notes": ["The remaining notes are on the crystal's structure and ground state.", "Another structure of this formula, one from Alexandria in space group Pmmm, lies 8 meV per atom below the crystal."]}, "run_times": {"this_property": ["Our DFT code, r²SCAN+rVV10 single point with Bader charges (8 atoms, 392 k-points): 53 s on 4 vCPUs (Intel Xeon)."]}}